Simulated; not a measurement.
{"formula": "Mg2ZnO3", "space_group": "P-3m1", "property": "point defect", "of": {"defect": "Li on Zn's site"}, "method": {"name": "DD-RSH-CAM supercell at one k-point, with the atoms held where r²SCAN left them after a search in PBEsol, and corrected for its size", "program": "VASP 6.6.1, with our DFT code for the band gap and the permittivities, and pydefect 0.10.1 for the correction", "known_error": "Four deep acceptors' levels were 0.4 to 1.2 eV deeper than measured."}, "notes": ["Charges from +1 to −1 were calculated, in a supercell of 96 atoms whose images lie 10.4 Å apart. There, at one mean-value k-point, away from Γ, VASP relaxed nine defect structures with PBEsol, and then, with r²SCAN, the best at each charge that the defect held. A relaxation stops, often at its first step in the second functional, once it is predicted to gain under 4 meV more in the first or 8 meV in the second, and that gain is counted. One that runs out of steps may have up to 50 meV left. The size correction (after Kumagai and Oba) uses a static permittivity of 12.3 to 14.2 by axis.", "This Li has no valence electron left to give once the defect's charge is −1, so at +1 the further holes are on the host's atoms. Only the nearest neighbours are listed, so longer bonds may be left out.", "In our tests on nine oxides of Zn, Cd or main-group metals, DD-RSH-CAM's gap was always wider than the measured one, by 0.7 eV on average. So this gap may be too wide, and levels may lie nearer one edge or both than is given.", "The remaining notes are on the crystal's structure and ground state.", "The gap in r²SCAN is typically 20 to 30% too narrow, by our tests."], "caution": "Some of these results are doubtful; see the notes after them.", "values": {"host_band_gap_eV": 6.71, "stable_charges": [1, -1], "further_charges_may_be_stable": true, "transition_levels": [{"charges": "+1/-1", "above_valence_band_eV": 1.24, "below_conduction_band_eV": 5.47}]}, "structure": {"cell": {"a": 2.991, "c": 7.307}, "sites": [["Mg", "2d", "1/3", "2/3", 0.3341], ["Zn", "1a", 0, 0, 0], ["O", "1b", 0, 0, 0.5], ["O", "2d", "1/3", "2/3", 0.8283]], "relaxed_in": "r²SCAN", "starting_structure": "a calculated one from the Materials Project"}, "ground_state": {"method": "r²SCAN", "program": "our DFT code", "energy_above_hull_meV_per_atom": 34, "magnetic_order": "none"}, "notes_on_the_results": {"notes": ["VASP then ran DD-RSH-CAM on three of the defect's structures and on the perfect cell, with the atoms held. Those are the states that were stable in r²SCAN or might become so, and the hybrid hasn't tested any other charge. The valence-band top is the perfect cell's highest level, moved by r²SCAN's step from its k-point to the true top, and the gap of 6.7 eV is DD-RSH-CAM's by our DFT code. DD-RSH-CAM's share of exact exchange falls from 100% at short range to 29% at long range, which is the inverse of the crystal's electronic permittivity, and is half way between at 0.3 Å.", "As the Fermi level rises through the gap, the defect's charge goes from +1 to −1. (+1/−1) lies 1.24 eV above the valence-band top and 5.47 eV below the conduction-band bottom. It takes more than one electron at once (negative U), and there the charge 0 lies 0.30 eV higher.", "Counting from the valence-band top, the study from r²SCAN's energies, in HSE06's gap of 5.0 eV, has (0/−1) at 0.83 eV. That puts (0/−1) 4.14 eV below HSE06's conduction-band bottom. That study's energy at a charge of 0 isn't plain r²SCAN's, whose self-interaction tends to spread a carrier. The trapped hole's energy is taken from its orbital, as calculated in the same structure without that carrier.", "At a charge of −1, it has 6 O at 2.17 Å, where Zn had 6 O at 2.13 Å. At a charge of +1, it has 6 O at 1.91 to 2.27 Å, where Zn had 6 O at 2.13 Å, and lies 0.3 Å off the site, and 2 O atoms have moved 0.7 Å towards the defect's site, and two O have formed a bond of 1.58 Å.", "At a charge of +1, DD-RSH-CAM leaves a force of 1.5 eV/Å, net of any in the perfect cell, on an atom, so that state might gain up to some tenths of an eV by relaxing. With self-interaction taken out, the study in r²SCAN traps a hole 0.83 eV from the valence-band top, at a charge of 0. Methods can differ by half an eV or more on such a carrier, even on one structure.", "No starting structure put a second hole into the first one's distortion, so a state with two may lie lower than any here, which would deepen its level or add one.", "The remaining notes are on the crystal's structure and ground state.", "Learned potentials relaxed some other structures of this formula and put them higher, and DFT didn't calculate them, so one may still be lower."]}, "run_times": {"this_property": ["Our DFT code, r²SCAN DFPT permittivity and Born charges with their ground state (6 atoms, 243 k-points, further k-points of its own for the field's response): 9 s on 4 vCPUs (AMD EPYC).", "Our DFT code, RPA@r²SCAN dielectric matrix at one q-point with its ground state (6 atoms, 9 k-points, 508 empty bands, 150 eV screening cutoff): 5 s on 4 vCPUs (AMD EPYC).", "Our DFT code, DD-RSH-CAM single point (6 atoms, 147 k-points): 8 s on 16 vCPUs (Intel Xeon).", "Our DFT code, DD-RSH-CAM's screened stand-in single point with band energies (6 atoms, 147 k-points, bands at 3 k-points): 26 s on 16 vCPUs (AMD EPYC).", "Our DFT code, r²SCAN single point (6 atoms, 243 k-points): 3 s on 4 vCPUs (AMD EPYC 9R45).", "Our DFT code, HSE06 single point with band energies (6 atoms, 147 k-points, bands at 3 k-points): 15 s on 16 vCPUs (AMD EPYC).", "Our DFT code, r²SCAN single point with band energies (6 atoms, 400 k-points, bands at 4 k-points): 3 s on 4 vCPUs (AMD EPYC 9R45).", "Our DFT code, r²SCAN DFPT Γ-point phonons, permittivity and Born charges with their ground state (6 atoms, 243 k-points, further k-points of its own for the field's response): 12 s on 4 vCPUs (AMD EPYC 9R45).", "pydefect, finite-size charge corrections, 16 runs: 2 to 3 s each on 4 vCPUs (AMD EPYC), summing to 34 s.", "Its runs, timed or not, include those on the perfect crystal, and the semilocal search for the defect's structures."]}}